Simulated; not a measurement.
{"formula": "Ba4PbO5", "space_group": "I4", "property": "phonon spectrum", "method": {"name": "harmonic phonons by finite displacements in r²SCAN", "program": "Our DFT code for the forces and phonopy 4.13 for the interpolation, with our own scripts for the force constants and sums", "known_error": "In our tests of r²SCAN, 11 of 136 crystals with a measured structure had an imaginary mode, and in 7 crystals whose lowest mode was at 20i to 73i cm⁻¹, VASP's lay within 9 cm⁻¹ of it."}, "notes": ["The force constants are from frozen waves at 4 distinct wavevectors, on a superlattice that is at least 11 Å across.", "The LO–TO splitting is from Born charges and ε∞ found by perturbation theory in our DFT code with r²SCAN.", "The optical frequencies at Γ are without the shift of the longitudinal modes.", "The zone's boundary is listed only where a wave doubles the cell.", "The dispersion's lines are in the reciprocal axes of the conventional cell, and run from Γ up to the wave that doubles the primitive cell. A point with * is interpolated, which is least sure for the lowest branches, and can make a real mode imaginary. At ζ = 0 the longitudinal modes have their shift for that direction. A mode with * that lies below the lowest calculated one may be the interpolation's own error.", "A negative frequency is an imaginary one.", "Wavevectors q are in the reciprocal axes of the conventional cell. After ≡ comes the shortest equivalent one.", "The vibrations are calculated without spin–orbit coupling, which can shift them with such heavy atoms.", "The remaining notes are on the crystal's structure and ground state.", "The gap in r²SCAN is typically 20 to 30% too narrow, by our tests."], "caution": "Some of these results are doubtful; see the notes after them.", "values": {"has_imaginary_modes": true, "most_imaginary_frequency_cm-1": -70, "most_imaginary_at": "q = (1/2, 1/2, 0)", "highest_frequency_cm-1": 493, "optical_frequencies_at_gamma_cm-1": [-66, -66, 77, 84, 89, 97, 99, 99, 106, 106, 122, 122, 128, 134, 154, 154, 155, 186, 191, 227, 233, 233, 266, 297, 297, 309, 405], "highest_longitudinal_frequency_at_gamma_cm-1": 486, "frequencies_at_zone_boundary_cm-1": {"q = (1/2, 1/2, 0)": [-70, -40, 50, 53, 56, 75, 78, 84, 85, 99, 105, 110, 110, 114, 123, 124, 135, 151, 160, 176, 178, 184, 217, 228, 238, 269, 297, 371, 380, 408], "q = (1/2, 0, 1/2)": [-62, -60, 59, 60, 67, 69, 72, 77, 86, 100, 108, 115, 123, 125, 132, 139, 155, 188, 200, 209, 220, 222, 228, 239, 254, 318, 334, 354, 382, 488], "q = (0, 0, 1) ≡ (1, 0, 0)": [-58, -58, 64, 67, 67, 67, 74, 74, 78, 78, 95, 95, 120, 125, 128, 128, 131, 156, 156, 158, 181, 201, 215, 215, 221, 303, 329, 329, 343, 409]}, "dispersion_cm-1": {"(ζ, 0, 0)": {"ζ = 0": [-66, 0, 0, 0, 45, 77, 84, 89, 97, 99, 100, 106, 119, 122, 129, 134, 148, 154, 155, 186, 191, 216, 227, 233, 266, 292, 297, 309, 403, 405], "ζ = 5/12*": [-71, -34, 33, 37, 63, 71, 79, 85, 87, 94, 99, 104, 114, 116, 127, 132, 136, 150, 156, 168, 186, 201, 226, 231, 252, 272, 287, 348, 399, 408], "ζ = 1/2*": [-70, -43, 40, 44, 66, 72, 77, 84, 87, 92, 95, 103, 113, 118, 127, 130, 137, 147, 157, 166, 188, 198, 225, 229, 250, 262, 289, 352, 394, 409], "ζ = 1": [-58, -58, 64, 67, 67, 67, 74, 74, 78, 78, 95, 95, 120, 125, 128, 128, 131, 156, 156, 158, 181, 201, 215, 215, 221, 303, 329, 329, 343, 409]}, "(ζ, ζ, 0)": {"ζ = 0": [-66, 0, 0, 0, 45, 77, 84, 89, 97, 99, 100, 106, 119, 122, 129, 134, 148, 154, 155, 186, 191, 216, 227, 233, 266, 292, 297, 309, 403, 405], "ζ = 1/4*": [-63, 18, 29, 36, 56, 73, 82, 84, 87, 99, 103, 109, 114, 122, 128, 130, 135, 154, 168, 173, 185, 195, 219, 230, 242, 278, 308, 337, 397, 408], "ζ = 1/2": [-70, -40, 50, 53, 56, 75, 78, 84, 85, 99, 105, 110, 110, 114, 123, 124, 135, 151, 160, 176, 178, 184, 217, 228, 238, 269, 297, 371, 380, 408]}, "(0, 0, ζ)": {"ζ = 0": [-66, -66, 0, 0, 0, 84, 85, 97, 99, 99, 101, 106, 106, 122, 122, 132, 134, 154, 154, 186, 191, 227, 233, 233, 254, 297, 297, 297, 309, 486], "ζ = 1/2*": [-51, -50, 53, 54, 64, 72, 74, 75, 85, 89, 100, 121, 129, 136, 140, 143, 149, 186, 199, 207, 218, 223, 235, 236, 250, 334, 338, 356, 358, 489], "ζ = 1": [-58, -58, 64, 67, 67, 67, 74, 74, 78, 78, 95, 95, 120, 125, 128, 128, 131, 156, 156, 158, 181, 201, 215, 215, 221, 303, 329, 329, 343, 409]}}, "density_of_states": {"bin_width_cm-1": 25, "percent_of_modes": [0, 2, 12, 13, 11, 11, 4, 7, 8, 8, 2, 2, 2, 3, 4, 1, 1, 1, 1, 1], "percent_imaginary": 6.6}, "mean_frequency_cm-1": null, "zero_point_energy_meV_per_atom": null, "vibrational_entropy_J_per_K_mol_atoms": null, "isochoric_heat_capacity_J_per_K_mol_atoms": null}, "structure": {"cell": {"a": 8.592, "c": 5.591}, "sites": [["Ba", "8c", 0.1034, 0.2981, 0], ["Pb", "2a", 0, 0, 0.4957], ["O", "2a", 0, 0, 0.1111], ["O", "8c", 0.0974, 0.3023, 0.4978]], "relaxed_in": "r²SCAN", "starting_structure": "a calculated one from the Alexandria database"}, "ground_state": {"method": "r²SCAN", "program": "our DFT code", "energy_above_hull_meV_per_atom": 33, "magnetic_order": "none"}, "notes_on_the_results": {"notes": ["There are imaginary modes at 4 of the 4 wavevectors that were calculated. The lowest calculated mode is 70i cm⁻¹ at q = (1/2, 1/2, 0). It has 53% of its kinetic energy on Pb and 38% on O, and moves the atoms mostly perpendicular to c. O moves furthest. So the crystal would distort at 0 K, unless zero-point motion prevents it. Heat can make such a structure stable, which harmonic phonons can't show.", "The sums over the modes don't count as values, since they need every mode to be real. With every imaginary mode, which is 6.6% of all, taken as a real one of the same size, the sums over the zone give a mean frequency of 167 cm⁻¹, a zero-point energy of 31.0 meV per atom, and at 298 K an entropy of 36.2 and a heat capacity of 23.3 J/(K·mol of atoms)."]}, "run_times": {"this_property": ["Our DFT code, r²SCAN single point, 17 runs (10 atoms, 128 k-points): 32 to 93 s each on 4 vCPUs (Intel Xeon), summing to 16 min.", "Our DFT code, r²SCAN single point, 55 runs (20 atoms, 64 k-points): 10 to 40 s each on 16 vCPUs, summing to 21 min.", "Our DFT code, r²SCAN DFPT permittivity and Born charges with their ground state (10 atoms, 45 k-points, further k-points of its own for the field's response): 31 s on 16 vCPUs (Intel Xeon).", "phonopy, phonon spectrum and thermal properties from given force constants (10 atoms): 5 s on 4 vCPUs (AMD EPYC).", "phonopy, phonon density of states from given force constants (10 atoms): 4 s on 4 vCPUs (AMD EPYC).", "phonopy, phonon dispersion from given force constants (10 atoms): 3 s on 4 vCPUs (Intel Xeon).", "Together these used 6.9 vCPU-hours."]}}